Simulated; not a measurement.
{"formula": "CsLi2BaCl5", "space_group": "P4/mmm", "property": "spin–orbit splittings at the band edges", "method": {"name": "r²SCAN with spin–orbit coupling", "program": "dft", "known_error": "In our tests on 11 semiconductors with no atom heavier than tellurium, r²SCAN's split-off energies were typically 5% under the measured ones (in Carrier and Wei, arXiv:cond-mat/0403409), while its gaps are usually too narrow, and its spin splittings have had only one test against measurement (Sakano et al., arXiv:1205.3005)."}, "notes": ["The bands, and so the gap, were made self-consistent with spin–orbit coupling, with no atom moved.", "The crystal has an inversion, which with time reversal keeps every level twofold, so no band's spins are split.", "Coordinates of k are in the reciprocal axes of the conventional cell.", "The remaining notes are on the crystal's structure and ground state.", "The gap of a halide in r²SCAN+rVV10 is typically 25 to 35% too narrow, by our tests."], "structure": {"cell": {"a": 4.99, "c": 9.505}, "sites": [["Cs", "1a", 0, 0, 0], ["Li", "2h", 0.5, 0.5, 0.242], ["Ba", "1b", 0, 0, 0.5], ["Cl", "1c", 0.5, 0.5, 0], ["Cl", "4i", 0, 0.5, 0.3009]], "relaxed_in": "r²SCAN+rVV10", "starting_structure": "a calculated one from the Alexandria database"}, "values": {"r²SCAN_gap_without_the_coupling_eV": 5.52, "r²SCAN_gap_with_the_coupling_eV": 5.52, "valence_top_at": "near k = (0.38, 0.38, 0.5)", "conduction_bottom_at": "M", "valence_spin_splitting_meV": 0, "valence_spin_splitting_coefficient_α_eV_Å": 0, "conduction_spin_splitting_meV": 0, "conduction_spin_splitting_coefficient_α_eV_Å": 0}, "ground_state": {"method": "r²SCAN+rVV10", "program": "dft", "energy_above_hull_meV_per_atom": 4, "magnetic_order": "none"}, "notes_on_the_results": {"notes": ["Without the coupling, neither edge is a threefold level that lies clear of the other bands, so no split-off energy is given."]}, "run_times": {"this_property": ["r²SCAN single point, 2 runs (9 atoms): 8 s (75 k-points) and 10 s (192 k-points) on 4 vCPUs (Intel Xeon).", "r²SCAN single point with band energies, 3 runs (9 atoms, 75 k-points): from 8 s (bands at 7 k-points) to 21 s (bands at 46 k-points) on 4 vCPUs (Intel Xeon), summing to 42 s.", "r²SCAN+SOC single point with band energies (9 atoms, 75 k-points, with a search for the band edges over many further k-points): 9 s on 16 vCPUs (Intel Xeon).", "Together these used 6.4 vCPU-minutes."]}}